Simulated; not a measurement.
{"formula": "MnWMoO6", "space_group": "Pc", "property": "magnetic ground state among collinear orders", "method": {"name": "r²SCAN+U (U = 1.7 eV on Mn, 3 eV on W and 2.7 eV on Mo)", "program": "dft", "known_error": "On oxides and halides with a U in our tests, it told rightly whether a magnet has a net moment or is an antiferromagnet in 158 of 184, missed measured ordered moments by 0.3 μB on average, and gave an order to 10 of 11 that really have none. Its competing phases and elements may have used any of our builds. Put on one zero, their energies agreed within 0.13 meV per atom in nine of ten, but about one magnetic run in fifty ended in another state."}, "notes": ["The moments are spins alone, and a site's is that within a sphere whose radius is about 0.4 of its atom's shortest bond. That holds only a third to three quarters of a 4d or 5d ion's spin.", "The values with spin–orbit coupling rest on a further run, with no atom moved and the spins started along c. All the others leave it out.", "The gap in r²SCAN+U may be too narrow, but a U on Mo or W can also open a gap in a crystal that is really a metal.", "With a U, an order of the d orbitals can distort a crystal far more than it really does."], "caution": "Some of these results are doubtful; see the notes after them.", "values": {"magnetic_order": "ferrimagnetic", "kind_of_order_is_decided_in_this_method": true, "net_moment_μB_per_formula_unit": 3.0, "magnetisation_T": 0.34, "site_moments_μB": {"Mn": 4.13, "Mo": -1.04}, "with_spin_orbit": {"sizes_of_spin_moments_μB": {"Mn": 4.13, "Mo": 1.03}, "net_spin_moment_μB_per_formula_unit": 3.0}, "without_it_on_the_same_k_points": {"sizes_of_spin_moments_μB": {"Mn": 4.13, "Mo": 1.04}, "net_spin_moment_μB_per_formula_unit": 3.0}, "list_of_orders": [{"order": "the ground state's order (spins opposed in all of the Mn–Mo pairs at 3.11 Å, all at 3.65 Å, all at 3.68 Å and all at 5.63 Å)", "energy_meV_per_magnetic_atom": -15.3}, {"order": "spins opposed in half of the Mn–Mo pairs at 3.11 Å, all at 3.65 Å, all at 3.68 Å and half at 5.63 Å", "energy_meV_per_magnetic_atom": -10.7}, {"order": "spins opposed in all of the Mn–Mo pairs at 3.11 Å, all at 3.65 Å, none at 3.68 Å and none at 5.63 Å", "energy_meV_per_magnetic_atom": -8.1}, {"order": "spins opposed in all of the Mn–Mo pairs at 3.11 Å, half at 3.65 Å, half at 3.68 Å and all at 5.63 Å", "energy_meV_per_magnetic_atom": -7.2}, {"order": "parallel spins", "energy_meV_per_magnetic_atom": 0}]}, "structure": {"cell": {"a": 4.728, "b": 4.742, "c": 10.371, "beta": 116.39}, "sites": [["Mn", "2a", 0, 0.2457, 0], ["W", "2a", 0.3311, 0.257, 0.3358], ["Mo", "2a", 0.6728, 0.2447, 0.6708], ["O", "2a", 0.0508, 0.0297, 0.8296], ["O", "2a", 0.3103, 0.4424, 0.4927], ["O", "2a", 0.3969, 0.0495, 0.1883], ["O", "2a", 0.62, 0.4601, 0.8256], ["O", "2a", 0.6877, 0.072, 0.4975], ["O", "2a", 0.9925, 0.4545, 0.1874]], "relaxed_in": "r²SCAN+U (U = 1.7 eV on Mn, 3 eV on W and 2.7 eV on Mo)", "starting_structure": "a calculated one from the Alexandria database"}, "ground_state": {"method": "r²SCAN+U", "program": "dft", "energy_above_hull_meV_per_atom": 68}, "notes_on_the_results": {"notes": ["By their coarse meshes of k-points, the list's energies can be several meV off.", "The crystal's relaxation began in space group P4_2nm with 18 atoms in the primitive cell, and didn't keep that symmetry.", "Spins are opposed in all of the Mn–Mo pairs at 3.06 Å and in all at 3.66 Å.", "This is the lowest state found from 24 collinear starts. The list's distances and energies, per Mn or Mo atom, are from rougher runs with fewer k-points, on the structure relaxed from parallel spins. With the two compared states relaxed and with the full k-points, this state lies 21 meV per Mn or Mo atom below parallel spins. The list leaves out further states, from −7.2 up.", "The electrons with a U may settle in several states, and this is the lowest that a search found in this cell. The orbitals with a U have less symmetry than the starting structure, and the atoms were free to follow. A run that starts from free atoms' orbitals, with high parallel spins, ends instead in a metal. That lies 2 meV per atom above the lowest state that a search of the orbitals finds, with both on a starting guess that a learned potential had relaxed and DFT hadn't."]}}